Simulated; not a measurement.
{"material": "amorphous SiO₂/largely crystalline HfO₂ with an oxide layer of Y, at 3.6×10¹⁴ cations/cm²", "family": "thinner and thicker dipole layers between amorphous silica and largely crystalline hafnia", "design": {"dopant": "Y", "codopant": null, "share": 50, "cations": 4}, "added_cations_1e14_per_cm2": {"Y": 3.63}, "method": "Learned potentials made this structure. NEP89 quenched the two films, and PET-MAD relaxed them, and then, with every mass set to 25 u, melted the middle of the stack at 5000 K, held it at 3200 K for 4.5 ps, cooled it to 1400 K in 9 ps and then to 100 K, and relaxed it. r²SCAN at 500 eV (PAW, Γ point, dipole correction) then relaxed it for up to 12 steps, towards 0.12 eV/Å. Atoms tagged 0 stayed where the potentials put them, and those tagged 2 moved as one body. The undoped stacks' and crystalline oxides' values were calculated beforehand in the DFT code, with the same PAW files. A threshold shift is the vacuum step of a blank, which is the same stack with a layer of HfO₂, less this stack's. The blank's layer has as many cations as this one. What HSE06 adds to the blank is taken from a blank with eight. No cell was tested for whether bonds still join the silica to the hafnia.", "check_against_measurements": "At this dose the method failed its check. With La, Al and Y, mean shifts from the blank were 0.165 V off, where predicting no shift gives 0.166, though the three came out in the measured order. From the stack with no layer, which wasn't the check's zero, they were 0.05 V off. The measured values were interpolated or scaled from other doses, and the other elements and quantities are unchecked at this one. Measured with Y alone, in other stacks: −0.14 V for 0.1 nm of its oxide, and −0.22 V for 0.7 nm (Zheng et al., IEEE Transactions on Electron Devices, 2022).", "limits": "There is no silicon channel, gate metal or fixed charge, and the layer was put at the interface by hand. The potentials have no explicit long-range electrostatics. PET-MAD's energies favour large dipoles more than r²SCAN's do, so it probably exaggerates differences between layers. The slab's free faces can set its gap. The melt's height is fixed by an assumed volume for each oxide, which the added thickness mostly repeats.", "note": "This is one small glass. Its step scatters from glass to glass by 0.6 to 1.2 V, depending on the layer, so only the mean of many is a prediction. A state's shares are as the DFT code divides it among the atoms, and another division would give other shares.", "zero_of_the_shifts": "The blank only adds HfO₂ to HfO₂, which should shift nothing, yet its vacuum step lies 0.21 ± 0.05 V from that of the stack with no layer, for an unknown cause. So the zero of these shifts is unsure by about that much, and those from the blank were mostly more negative than the measured ones. This layer's mean shift is negative from the blank and positive from the stack with no layer, so the calculation doesn't show which way it moves a threshold.", "threshold_shift_of_all_cells_V": {"mean": -0.165, "standard_error": 0.071, "cells": 128, "mean_from_the_stack_with_no_layer": 0.048}, "r2SCAN": {"vacuum_step_hafnia_less_silica_eV": -0.654, "slab_gap_eV": 4.455, "highest_filled_state_shares": {"O": 0.95, "Si": 0.0, "Hf": 0.04, "Y": 0.01}, "lowest_empty_state_shares": {"O": 0.41, "Si": 0.0, "Hf": 0.58, "Y": 0.01}, "threshold_shift_V": -1.228, "largest_force_left_eV_per_angstrom": 0.069, "dopants": {"Y": {"effective_coordination_number": 4.32, "oxygen_bond_angstrom": 2.203, "share_of_its_oxygens_on_Si": 0.61, "share_of_its_oxygens_on_Hf": 0.56}}, "Si_O_Si_bridges": 42, "oxygens_on_one_Si": 12, "O_O_bonds": 0}, "structure_from_the_learned_potentials": {"cell_angstrom": [10.5, 10.5, 28.0], "elements": "O O Si O O O O Si O O O Si O O O Si O Si Si O O O O O O O Si O Si Si O O O Si O O Si O Si O Si O O O O Si O O Si O Si O O O O Si O O Si O O Si Si O O Si Si O Si Si O O O Hf O Hf O Hf Hf Hf Hf Hf O O O O O Hf O O O O O O O Hf O Hf O Hf O Hf O O Hf O Hf O Hf O O O Hf O O O O Hf O O O O O Hf O Hf Hf O O O Hf O Hf O O O O Hf O Hf O O O O Y O Y O O O O Y O Y", "tags": "0111011001111001111101001101100101010000011001100000110001111011000011011112221212222212111212112221222111221211112221221212112112111111222221211111111111", "positions_angstrom": [[8.967, 6.445, 8.326], [4.073, 0.469, 11.838], [1.156, 3.096, 11.781], [5.031, 6.847, 9.846], [9.405, 0.626, 8.212], [5.835, 9.34, 10.6], [9.434, 4.943, 10.543], [9.169, 3.607, 6.457], [5.308, 5.463, 5.498], [8.014, 4.649, 15.486], [8.792, 0.675, 13.303], [5.99, 7.714, 10.85], [2.869, 8.163, 12.584], [7.286, 8.563, 8.089], [1.901, 3.538, 7.738], [3.812, 1.772, 12.729], [8.653, 0.611, 10.644], [2.043, 4.326, 9.118], [9.758, 10.457, 9.656], [3.239, 9.482, 9.98], [4.008, 9.13, 7.578], [3.606, 4.76, 9.33], [6.119, 5.39, 7.93], [0.86, 5.498, 8.999], [9.199, 7.634, 17.188], [6.415, 2.551, 14.395], [3.455, 10.267, 8.574], [0.144, 3.728, 15.223], [4.624, 10.352, 10.503], [6.698, 5.622, 6.379], [3.082, 10.198, 5.416], [0.688, 10.475, 10.358], [2.336, 0.606, 7.75], [8.816, 1.54, 11.97], [7.866, 4.524, 6.032], [2.301, 2.326, 12.638], [9.377, 0.523, 6.585], [7.292, 7.122, 6.023], [1.704, 3.716, 6.136], [3.676, 7.601, 5.283], [1.979, 0.696, 6.155], [4.392, 8.472, 14.805], [5.478, 7.539, 12.402], [3.804, 6.419, 7.462], [4.608, 0.813, 9.096], [5.0, 2.222, 15.132], [7.578, 2.598, 11.966], [8.884, 2.026, 6.132], [8.414, 7.812, 9.0], [9.402, 3.874, 8.042], [4.685, 5.792, 8.654], [0.396, 0.261, 6.007], [1.671, 3.252, 10.259], [3.961, 1.844, 18.866], [2.661, 4.949, 5.573], [9.754, 5.168, 8.947], [0.123, 4.007, 5.774], [10.242, 2.357, 11.904], [9.522, 4.942, 14.852], [3.873, 6.133, 14.053], [7.535, 7.433, 10.378], [7.172, 8.71, 6.455], [10.105, 5.508, 11.958], [6.411, 4.816, 13.057], [8.358, 9.813, 6.086], [4.127, 9.036, 5.962], [3.829, 6.07, 5.88], [2.122, 2.226, 5.579], [4.125, 7.638, 13.421], [6.409, 3.259, 12.847], [5.762, 9.239, 5.789], [9.612, 8.805, 9.405], [9.389, 4.651, 17.509], [7.698, 3.543, 17.356], [9.282, 2.158, 16.918], [3.963, 9.531, 21.183], [0.461, 5.65, 22.662], [2.21, 1.694, 22.286], [4.025, 8.459, 16.782], [7.458, 4.287, 21.193], [5.753, 5.937, 18.567], [2.211, 6.946, 22.291], [9.201, 5.697, 20.711], [7.463, 8.095, 22.717], [9.198, 0.446, 20.699], [0.46, 8.092, 22.713], [3.953, 9.842, 19.098], [0.46, 4.284, 21.188], [7.436, 9.815, 19.076], [2.238, 7.153, 16.561], [7.306, 1.863, 18.517], [5.713, 8.416, 20.902], [5.78, 4.41, 17.139], [2.21, 5.696, 20.707], [2.44, 9.688, 17.066], [0.632, 8.467, 16.919], [7.458, 2.842, 22.715], [7.46, 9.533, 21.183], [9.207, 3.17, 20.899], [9.3, 6.217, 18.696], [9.21, 8.416, 20.899], [0.459, 9.532, 21.184], [7.455, 0.4, 22.657], [0.63, 7.105, 18.731], [7.405, 8.554, 17.425], [0.348, 9.799, 18.675], [9.206, 1.696, 22.285], [5.709, 3.17, 20.901], [2.193, 0.576, 18.547], [5.712, 5.699, 20.709], [5.235, 1.78, 16.667], [4.093, 1.24, 14.238], [0.511, 3.295, 17.448], [0.722, 4.525, 19.1], [3.962, 0.397, 22.656], [2.212, 3.167, 20.896], [0.461, 2.84, 22.708], [9.108, 0.705, 18.523], [5.708, 0.447, 20.697], [3.961, 8.091, 22.713], [7.408, 7.133, 18.917], [2.211, 8.417, 20.899], [7.431, 4.594, 19.066], [5.712, 6.946, 22.295], [2.176, 2.066, 17.063], [3.851, 3.269, 17.448], [5.708, 1.693, 22.286], [0.055, 7.021, 11.772], [3.967, 4.6, 19.031], [0.452, 0.399, 22.656], [5.583, 0.598, 18.569], [9.194, 5.098, 13.236], [2.274, 5.991, 18.563], [8.569, 10.178, 16.822], [2.238, 4.603, 17.026], [0.325, 9.506, 15.332], [7.457, 5.65, 22.673], [9.209, 6.947, 22.295], [3.957, 2.839, 22.715], [3.961, 4.283, 21.19], [2.208, 0.444, 20.703], [4.159, 3.636, 15.307], [3.96, 5.649, 22.665], [4.041, 7.1, 18.43], [1.361, 8.583, 11.195], [0.386, 1.795, 18.833], [5.833, 5.387, 15.0], [10.456, 6.229, 15.219], [6.026, 7.065, 16.707], [4.924, 2.839, 12.266], [5.661, 9.663, 17.114], [1.944, 5.42, 14.951], [1.013, 4.632, 12.346], [9.658, 0.701, 15.18]]}, "structure_after_r2SCAN": {"cell_angstrom": [10.5, 10.5, 28.0], "elements": "O O Si O O O O Si O O O Si O O O Si O Si Si O O O O O O O Si O Si Si O O O Si O O Si O Si O Si O O O O Si O O Si O Si O O O O Si O O Si O O Si Si O O Si Si O Si Si O O O Hf O Hf O Hf Hf Hf Hf Hf O O O O O Hf O O O O O O O Hf O Hf O Hf O Hf O O Hf O Hf O Hf O O O Hf O O O O Hf O O O O O Hf O Hf Hf O O O Hf O Hf O O O O Hf O Hf O O O O Y O Y O O O O Y O Y", "tags": "0111011001111001111101001101100101010000011001100000110001111011000011011112221212222212111212112221222111221211112221221212112112111111222221211111111111", "positions_angstrom": [[8.967, 6.445, 8.326], [4.323, 0.554, 11.874], [1.262, 3.111, 11.728], [5.05, 6.849, 9.849], [9.405, 0.626, 8.212], [5.877, 9.363, 10.454], [9.446, 4.936, 10.52], [9.169, 3.607, 6.457], [5.308, 5.463, 5.498], [8.304, 4.98, 15.334], [8.747, 0.876, 13.338], [6.036, 7.761, 10.791], [2.972, 8.331, 12.652], [7.286, 8.563, 8.089], [1.901, 3.538, 7.738], [4.004, 1.924, 12.667], [8.72, 0.656, 10.675], [2.04, 4.326, 9.11], [9.772, 10.47, 9.65], [3.258, 9.54, 10.024], [4.008, 9.13, 7.578], [3.597, 4.774, 9.335], [6.119, 5.39, 7.93], [0.86, 5.498, 8.999], [9.598, 8.145, 16.98], [6.642, 2.871, 14.189], [3.455, 10.267, 8.574], [0.483, 4.13, 15.103], [4.68, 10.394, 10.49], [6.698, 5.622, 6.379], [3.082, 10.198, 5.416], [0.716, 10.513, 10.319], [2.336, 0.606, 7.75], [8.862, 1.649, 11.954], [7.866, 4.524, 6.032], [2.454, 2.362, 12.538], [9.377, 0.523, 6.585], [7.292, 7.122, 6.023], [1.704, 3.716, 6.136], [3.676, 7.601, 5.283], [1.979, 0.696, 6.155], [4.665, 8.983, 14.656], [5.61, 7.744, 12.368], [3.804, 6.419, 7.462], [4.608, 0.813, 9.096], [5.272, 2.608, 15.012], [7.701, 2.775, 11.771], [8.884, 2.026, 6.132], [8.414, 7.812, 9.0], [9.402, 3.874, 8.042], [4.685, 5.792, 8.654], [0.396, 0.261, 6.007], [1.668, 3.174, 10.172], [4.356, 2.419, 18.73], [2.661, 4.949, 5.573], [9.754, 5.168, 8.947], [0.123, 4.007, 5.774], [10.362, 2.366, 12.01], [9.804, 5.257, 14.683], [4.182, 6.537, 14.154], [7.571, 7.426, 10.373], [7.172, 8.71, 6.455], [10.253, 5.555, 11.82], [6.541, 5.066, 12.794], [8.358, 9.813, 6.086], [4.127, 9.036, 5.962], [3.829, 6.07, 5.88], [2.122, 2.226, 5.579], [4.336, 7.992, 13.419], [6.547, 3.5, 12.633], [5.762, 9.239, 5.789], [9.585, 8.836, 9.399], [9.755, 5.207, 17.297], [8.056, 4.065, 17.244], [9.638, 2.685, 16.798], [4.354, 10.138, 21.018], [0.853, 6.257, 22.498], [2.601, 2.302, 22.121], [4.38, 9.016, 16.642], [7.85, 4.894, 21.028], [6.129, 6.501, 18.375], [2.603, 7.554, 22.126], [9.592, 6.304, 20.546], [7.854, 8.702, 22.553], [9.59, 1.054, 20.535], [0.852, 8.7, 22.548], [4.348, 10.41, 18.928], [0.852, 4.891, 21.023], [7.825, 10.373, 18.897], [2.487, 7.72, 16.42], [7.674, 2.411, 18.395], [6.105, 9.024, 20.737], [6.135, 4.917, 16.99], [2.601, 6.303, 20.542], [2.816, 10.256, 16.943], [0.977, 9.116, 16.818], [7.85, 3.449, 22.55], [7.852, 10.14, 21.018], [9.599, 3.778, 20.734], [9.683, 6.762, 18.518], [9.601, 9.024, 20.734], [0.851, 10.139, 21.019], [7.847, 1.007, 22.492], [0.986, 7.704, 18.606], [7.798, 9.079, 17.24], [0.733, 10.387, 18.557], [9.598, 2.303, 22.12], [6.1, 3.777, 20.736], [2.594, 1.166, 18.405], [6.104, 6.306, 20.544], [5.6, 2.259, 16.552], [4.309, 1.586, 14.222], [0.869, 3.831, 17.319], [1.056, 5.134, 18.932], [4.354, 1.004, 22.491], [2.604, 3.774, 20.731], [0.852, 3.447, 22.543], [9.485, 1.256, 18.375], [6.099, 1.054, 20.532], [4.353, 8.699, 22.548], [7.792, 7.705, 18.741], [2.602, 9.024, 20.734], [7.827, 5.189, 18.898], [6.104, 7.553, 22.131], [2.552, 2.624, 16.937], [4.228, 3.828, 17.313], [6.1, 2.3, 22.121], [0.191, 7.064, 11.588], [4.342, 5.192, 18.866], [0.844, 1.007, 22.491], [5.973, 1.133, 18.405], [9.364, 5.187, 13.106], [2.618, 6.578, 18.404], [9.011, 10.696, 16.68], [2.588, 5.153, 16.886], [0.713, 10.101, 15.17], [7.849, 6.257, 22.508], [9.601, 7.554, 22.13], [4.349, 3.446, 22.55], [4.352, 4.891, 21.025], [2.599, 1.052, 20.538], [4.499, 4.048, 15.169], [4.352, 6.256, 22.5], [4.402, 7.662, 18.231], [1.417, 8.736, 11.312], [0.762, 2.372, 18.707], [6.179, 5.746, 14.785], [10.655, 6.622, 14.852], [6.423, 7.562, 16.526], [5.051, 3.016, 12.111], [6.043, 10.171, 16.949], [2.186, 5.968, 14.871], [1.158, 4.688, 12.151], [9.982, 1.25, 14.984]]}, "run_times": ["melt and quench of 2 cells with the learned potential PET-MAD, 64 runs (154 atoms): 2,004 to 4,438 s each on 4 vCPUs (AMD EPYC, Intel Xeon).", "r²SCAN relaxation, 128 runs (154 atoms): 98 to 738 s each on 16 vCPUs (AMD EPYC, Intel Xeon).", "HSE06 single point, 4 runs (154 atoms): 364 to 607 s each on 16 vCPUs (AMD EPYC)."]}